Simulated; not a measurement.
{"formula": "La2Ni3Si2", "space_group": "P2_1/c", "property": "core-level shift in X-ray photoemission", "of": {"line": "Ni 2p", "reference": "NiAl, in space group 221"}, "method": {"name": "r²SCAN without spin–orbit coupling, with a core electron lifted to the Fermi level on one atom in a supercell of 56 atoms, and the valence electrons relaxed (ΔSCF). Our own script subtracts the reference crystal's result", "program": "VASP 6.6.1", "known_error": "In our tests on 43 lines of metals it missed the measured shifts by 0.3 eV on average, and Pd's and Pt's in intermetallics were about 0.6 too high."}, "notes": ["The sites of Ni are numbered as the structure lists them, and a value without a site is the mean over its atoms.", "A positive shift is a higher binding energy than the reference's. The initial-state part is from the level's depth in the ground state, and the screening part is positive where the hole is screened less well than in the reference. Satellites, vibrations and surfaces are left out.", "The level's depth is from the crystal's own cell, and the screening part from two runs of the supercell with the same settings, with the hole and without. There the hole's atom is a species of its own, and the others may have softer PAW files.", "The reference was calculated at its measured structure."], "values": {"binding_energy_from_the_fermi_level_eV": 852.67, "binding_energy_shift_eV": -0.13, "initial_state_part_eV": -0.07, "screening_part_eV": -0.06, "binding_energy_from_the_fermi_level_by_site_eV": {"Ni1": 852.62, "Ni2": 852.69, "Ni3": 852.69}, "binding_energy_shift_by_site_eV": {"Ni1": -0.18, "Ni2": -0.11, "Ni3": -0.11}, "initial_state_part_by_site_eV": {"Ni1": -0.11, "Ni2": -0.04, "Ni3": -0.06}, "screening_part_by_site_eV": {"Ni1": -0.06, "Ni2": -0.07, "Ni3": -0.06}, "counted_from": "the Fermi level", "reference_counted_from": "the Fermi level"}, "structure": {"cell": {"a": 6.828, "b": 6.246, "c": 12.18, "beta": 91.49}, "sites": [["La", "4e", 0.0026, 0.1636, 0.3596], ["La", "4e", 0.331, 0.1371, 0.0875], ["Ni", "4e", 0.342, 0.0489, 0.8008], ["Ni", "4e", 0.3424, 0.6562, 0.7782], ["Ni", "4e", 0.3461, 0.5967, 0.98], ["Si", "4e", 0.1319, 0.6705, 0.3941], ["Si", "4e", 0.4974, 0.6366, 0.1491]], "relaxed_in": "r²SCAN", "starting_structure": "a measured one from the Crystallography Open Database"}, "ground_state": {"method": "r²SCAN", "program": "our DFT code", "energy_above_hull_meV_per_atom": 0, "magnetic_order": "none"}, "run_times": {"this_property": ["VASP, r²SCAN ground state with its core levels, 2 runs: 33 s (2 atoms, 8,788 k-points) and 76 min (28 atoms, 160 k-points) on 16 vCPUs.", "VASP, r²SCAN ΔSCF core-level binding energy from a ground state and a core-hole run, 4 runs: from 3.7 min (32 atoms, 4×4×4 k-mesh) to 2.0 h (56 atoms, 24 k-points) on 16 vCPUs (AMD EPYC), summing to 4.0 h.", "Together these used 84 vCPU-hours.", "Its runs, timed or not, include those on its reference."]}}